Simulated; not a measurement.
{"formula": "C3H2F3N3S", "space_group": "P2_1/c", "property": "electric field gradients and quadrupole couplings", "method": {"name": "r²SCAN+rVV10", "program": "dft", "known_error": "In our tests on 74 crystals, 83 quadrupole couplings of various elements lay typically 10% from the measured ones, and within 25% four times in five, though small ones can be far off."}, "notes": ["The gradients are for atoms at rest. Vzz is the tensor's principal value of largest size. A coupling is the size of eQVzz/h, for the isotope's tabulated quadrupole moment Q (Stone, IAEA, INDC(NDS)-0833, 2021). A site's number counts its element's sites in the structure's order.", "Our tests had no ²H, and no ¹⁴N in a molecule. Where water or a CH₃, NH₃ or NH₄ group turns, a measured coupling is an average, and can be far smaller.", "The remaining notes are on the crystal's structure and ground state.", "In a crystal of molecules, the gap in r²SCAN+rVV10 was typically 35 to 45% narrower than by G₀W₀ in our tests."], "caution": "Some of these results are doubtful; see the notes after them.", "structure": {"cell": {"a": 8.686, "b": 6.993, "c": 10.678, "beta": 117.59}, "sites": [["C", "4e", 0.1393, 0.2082, 0.4549], ["C", "4e", 0.2579, 0.007, 0.087], ["C", "4e", 0.3536, 0.6704, 0.6585], ["H", "4e", 0.0175, 0.545, 0.8844], ["H", "4e", 0.117, 0.0549, 0.2854], ["N", "4e", 0.0859, 0.0621, 0.3665], ["N", "4e", 0.101, 0.2325, 0.5611], ["N", "4e", 0.1703, 0.1063, 0.1346], ["S", "4e", 0.2665, 0.1056, 0.9419], ["F", "4e", 0.2787, 0.7413, 0.2274], ["F", "4e", 0.362, 0.7069, 0.0653], ["F", "4e", 0.4809, 0.1312, 0.7454]], "relaxed_in": "r²SCAN+rVV10", "starting_structure": "a measured one from the Crystallography Open Database"}, "values": {"sites": {"C1": {"Vzz_1e21_V_per_m2": -2.08, "asymmetry": 0.36}, "C2": {"Vzz_1e21_V_per_m2": 1.61, "asymmetry": 0.26}, "C3": {"Vzz_1e21_V_per_m2": -3.46, "asymmetry": 0.02}, "H1": {"Vzz_1e21_V_per_m2": 2.84, "asymmetry": 0.21, "isotope": "2H", "quadrupole_coupling_size_MHz": 0.196, "highest_NQR_line_MHz": 0.158}, "H2": {"Vzz_1e21_V_per_m2": 2.98, "asymmetry": 0.2, "isotope": "2H", "quadrupole_coupling_size_MHz": 0.206, "highest_NQR_line_MHz": 0.165}, "N1": {"Vzz_1e21_V_per_m2": -7.17, "asymmetry": 0.52, "Vzz_axis": "at 89° to the line to its nearest atom, an H", "isotope": "14N", "quadrupole_coupling_size_MHz": 3.54, "highest_NQR_line_MHz": 3.11}, "N2": {"Vzz_1e21_V_per_m2": 7.99, "asymmetry": 0.54, "Vzz_axis": "at 43° to its shortest bond (to C)", "isotope": "14N", "quadrupole_coupling_size_MHz": 3.95, "highest_NQR_line_MHz": 3.5}, "N3": {"Vzz_1e21_V_per_m2": -9.09, "asymmetry": 0.26, "Vzz_axis": "at 47° to its shortest bond (to C)", "isotope": "14N", "quadrupole_coupling_size_MHz": 4.49, "highest_NQR_line_MHz": 3.66}, "S": {"Vzz_1e21_V_per_m2": 16.6, "asymmetry": 0.88, "isotope": "33S", "quadrupole_coupling_size_MHz": 27.9, "highest_NQR_line_MHz": 15.6}, "F1": {"Vzz_1e21_V_per_m2": 27.7, "asymmetry": 0.04}, "F2": {"Vzz_1e21_V_per_m2": 27.5, "asymmetry": 0.05}, "F3": {"Vzz_1e21_V_per_m2": 27.4, "asymmetry": 0.04}}}, "ground_state": {"method": "r²SCAN+rVV10", "program": "dft", "energy_above_hull_meV_per_atom": 232, "magnetic_order": "none"}, "notes_on_the_results": {"notes": ["By Löwdin's projections, N1's p orbital along the axis of Vzz holds 1.63 electrons, and the two across it 1.29 each on average; N2's p orbital along the axis of Vzz holds 1.00 electrons, and the two across it 1.42 each on average; N3's p orbital along the axis of Vzz holds 1.53 electrons, and the two across it 1.10 each on average. These counts move charge from anions to cations, so they compare only between sites with like neighbours, and to about 0.03 electron. In our tests such counts followed large changes of a gradient, but not always those of about 10%.", "Where the asymmetry is near 1, Vzz's sign and axis say little.", "The remaining notes are on the crystal's structure and ground state.", "Its volume ends 6% smaller than in the measured structure from which it began. The calculation leaves out thermal and zero-point expansion."]}, "run_times": {"this_property": ["r²SCAN+rVV10 single point with electric field gradients (48 atoms, 72 k-points): 20 s on 16 vCPUs (AMD EPYC).", "r²SCAN+rVV10 single point (48 atoms, 72 k-points): 29 s on 16 vCPUs (AMD EPYC).", "Together these used 13 vCPU-minutes."]}}